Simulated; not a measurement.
{"formula": "BiGaAl2S6", "space_group": "C2/c", "property": "large polarons", "method": {"name": "r²SCAN+rVV10, by Fröhlich's model and Feynman's solution of it, from the band masses, the Born charges and the vibrations at Γ, with the response to a field in r²SCAN", "program": "dft", "known_error": "In our tests on six simple semiconductors and halides, the electrons' coupling lay within 20% of the value that follows from measurements in five (listed by Devreese, arXiv:cond-mat/0004497) and was half of it in CuCl (whose measured phonon we took from memory), and holes, edges of d or f bands and compounds of Pb, Bi or Po weren't tested."}, "notes": ["Spin–orbit coupling is left out. Where an edge is made of the levels of Bi, other than s levels, it can change that carrier's mass severalfold, and the other values change with the mass.", "Masses are in electron masses, at the polar phonons' energy from each band edge, and α is the Fröhlich coupling. The model leaves out short-range forces, which can trap a carrier whatever its α.", "Here k is in the reciprocal vectors of the cell that is given.", "The remaining notes are on the crystal's structure and ground state.", "Without spin–orbit coupling, the gap in r²SCAN+rVV10 of a compound of Pb, Bi or Po can be far wider than the real one, as it is in PbTe and Bi₂Te₃.", "With spin–orbit coupling a gap in r²SCAN+rVV10 is usually too narrow, so it needn't be nearer the real one than the gap without."], "structure": {"cell": {"a": 12.534, "b": 12.477, "c": 6.73, "beta": 112.03}, "sites": [["Bi", "4e", 0, 0.0899, 0.25], ["Ga", "4e", 0, 0.8161, 0.25], ["Al", "8f", 0.0802, 0.4148, 0.1289], ["S", "8f", 0.1195, 0.43, 0.4915], ["S", "8f", 0.1253, 0.2528, 0.0636], ["S", "8f", 0.1287, 0.0685, 0.688]], "relaxed_in": "r²SCAN+rVV10", "starting_structure": "a calculated one from the Alexandria database"}, "values": {"electron_frohlich_coupling": 2.51, "electron_polaron_binding_meV": 64, "electron_polaron_mass_m_e": 1.3, "hole_frohlich_coupling": 3.86, "hole_polaron_binding_meV": 109, "hole_polaron_mass_m_e": 6.0, "mean_longitudinal_polar_phonon_meV": 26}, "ground_state": {"method": "r²SCAN+rVV10", "program": "dft", "energy_above_hull_meV_per_atom": 82, "magnetic_order": "none"}, "notes_on_the_results": {"notes": ["ε∞ is 5.44 and ε₀ is 13.2, and 1/ε∞ − 1/ε₀, as a mean over directions, is 0.106. The longitudinal polar modes that screen most lie between 10 and 65 meV. One mean stands for them only roughly.", "Electrons, at Γ: the conductivity mass is 0.70, and α uses ⟨√m⟩² = 0.85. Summed over the polar modes, α is 2.51, and with a mean phonon of 25 meV the length √(ħ/2mω) is 13.4 Å. The polaron is bound by 64.5 meV, and its mass is 1.3. With the band's anisotropy, the coupling adds to the polaron's mass, to first order, as α = 3.02 would in a round band. By direction and band, the masses run from about 0.43 to 4.3 or more, so one mass stands for them only roughly.", "Holes, at the zone-boundary point k = (0, 1, 0): the conductivity mass is 2.1, and α uses ⟨√m⟩² = 2.3. Summed over the polar modes, α is 3.86, and with a mean phonon of 27 meV the length √(ħ/2mω) is 7.9 Å. The polaron is bound by 109 meV, and its mass is 6.0. With the band's anisotropy, the coupling adds to the polaron's mass, to first order, as α = 4.65 would in a round band. By direction and band, the masses run from about 1.0 to 4.1 or more, so one mass stands for them only roughly.", "Each band within 0.12 eV of an edge is calculated out to 0.4 Å⁻¹ from it, and interpolated smoothly between the calculated directions. The conductivity mass is from the carriers' mean squared speed in those bands, by Boltzmann's weights. Their kT is set to two fifths of the phonons' energy, so that a parabolic band's current would be carried at that energy.", "For the coupling and the range of masses, a band is taken as a parabola in each direction, which understates α and the polaron's mass where it flattens further out. Where it doesn't reach the phonons' energy, the parabola is fitted where it comes nearest to that, and is rough. In the coupling, a split-off band counts by its Boltzmann factor at 300 K, or is left out if it's over 0.04 eV away and flat in some direction. A polaron's mass is the conductivity mass times the factor that Feynman's whole solution gives for the ellipsoid that best fits its band."]}, "run_times": {"this_property": ["r²SCAN+rVV10 finite-difference Γ-point phonons with their ground state (20 atoms, 36 k-points): 3.0 min on 16 vCPUs (AMD EPYC).", "r²SCAN DFPT permittivity and Born charges with their ground state (20 atoms, 36 k-points, further k-points of its own for the field's response): 19 s on 16 vCPUs (AMD EPYC).", "r²SCAN+rVV10 single point with band energies, 2 runs (20 atoms, 24 k-points, bands at 105 k-points): 19 to 20 s each on 16 vCPUs (AMD EPYC).", "Together these used 64 vCPU-minutes."]}}